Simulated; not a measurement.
{"formula": "FeB4", "space_group": "P6_3/mmc", "property": "magnetic moments under pressure", "method": {"name": "r²SCAN, from cells of slightly less and more volume with the shape and atoms relaxed, at 0 K", "program": "dft", "known_error": "In our tests of r²SCAN on three strongly magnetic metals, the net moment's fall with pressure was within 12% of the measured one in two of them, but three times too small in YFe₂, and in 29 crystals whose d ln m/d ln V was 1 or more, another meta-GGA found no magnetic order in half, and typically differed by a factor of two in the rest."}, "notes": ["The remaining notes are on the crystal's structure and ground state.", "r²SCAN puts the magnetic metals Cr, Fe and Co too low in energy beside many of their compounds, so one that has been made can seem unstable, most of all where that element is among its competing phases.", "r²SCAN can give a metal moments that are too large, or that the real one lacks, and can choose the wrong order."], "caution": "The crystal's structure or ground state is in some doubt; see the notes after the results.", "structure": {"cell": {"a": 2.868, "c": 10.037}, "sites": [["Fe", "2c", "1/3", "2/3", 0.25], ["B", "4f", "1/3", "2/3", 0.0437], ["B", "4f", "1/3", "2/3", 0.6246]], "relaxed_in": "r²SCAN", "starting_structure": "a calculated one from the Open Quantum Materials Database"}, "values": {"log_moment_slope_with_log_volume": 4.2, "hydrostatic_bulk_modulus_GPa": 242}, "measured": ["Measured on FeB4 (orthorhombic Pnnm): bulk modulus 252 GPa (300 K, single crystal X-ray diffraction in diamond anvil cell)."], "ground_state": {"method": "r²SCAN", "program": "dft", "energy_above_hull_meV_per_atom": 52, "magnetic_order": "ferromagnetic"}, "notes_on_the_results": {"notes": ["With 2% less and more volume (steps of 0.02 in ln V), and the shape and atoms relaxed, in the same magnetic order, the pressure changes by +5.14 and −4.53 GPa, which is a bulk modulus of 242 GPa. Each 1% of volume changes a by 0.37% and c by 0.27%.", "The integral of the spin density's size, which is 0.30 μB per atom, changes by −7.39% when squeezed and by +9.43% when stretched, so d ln m/d ln V is 4.20. The net moment changes by −0.078 and +0.109 μB per formula unit.", "The remaining notes are on the crystal's structure and ground state.", "Another structure of this formula, a measured one (COD 1512396) in space group Pnnm, lies 38 meV per atom below the crystal."]}, "run_times": {"this_property": ["r²SCAN relaxation in a fixed cell, 7 runs (10 atoms, 1,445 k-points, spin-polarised): from 11 s (3 steps) to 31 s (4 steps) on 16 vCPUs, summing to 2.1 min."]}}